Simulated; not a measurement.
{"formula": "EuYbH2Br2", "space_group": "P4mm", "property": "Bader charges", "method": {"name": "r²SCAN, with Bader's analysis of the density", "program": "our DFT code", "known_error": "In our tests on over 100 crystals, our DFT code's and VASP's mean charges of an element differed by 0.01 e in the median, and by about 0.3 e at most, in perchlorates, where our DFT code's match a calculation with all the electrons."}, "notes": ["A Bader charge is not an oxidation state: in a salt it's usually smaller, and in an alloy it also counts how the atoms share the space.", "Our own script averages the atoms' charges, and gives any maximum of the density on a bond between two like atoms of a non-metal or metalloid to those atoms.", "The values leave out spin–orbit coupling.", "The remaining notes are on the crystal's structure and ground state.", "r²SCAN can make the volume of a compound of divalent Eu 5% too small. r²SCAN binds trivalent Yb too weakly, by about 0.6 eV for each Yb atom beyond its usual error, and divalent YbCl₂ by 0.4, in our tests against measurement.", "r²SCAN puts europium's and ytterbium's filled 4f states too high, so the real gap may be much wider than r²SCAN's.", "With spin–orbit coupling a gap in r²SCAN is usually too narrow, so it needn't be nearer the real one than the gap without.", "r²SCAN can choose the wrong magnetic order, or give one to a crystal that really has none."], "caution": "The crystal's structure or ground state is in some doubt; see the notes after the results.", "values": {"mean_charges_e": {"Eu": 1.46, "Yb": 1.52, "H": -0.71, "Br": -0.78}, "mean_basin_volumes_Å3": {"Eu": 19.6, "Yb": 16.9, "H": 9.5, "Br": 32.9}}, "structure": {"cell": {"a": 3.937, "c": 7.821}, "sites": [["Eu", "1a", 0, 0, 0], ["Yb", "1b", 0.5, 0.5, 0.3386], ["H", "2c", 0.5, 0, 0.1783], ["Br", "1a", 0, 0, 0.5], ["Br", "1b", 0.5, 0.5, 0.83]], "relaxed_in": "r²SCAN", "starting_structure": "a calculated one from the Open Quantum Materials Database"}, "ground_state": {"method": "r²SCAN", "program": "our DFT code", "energy_above_hull_meV_per_atom": 17, "magnetic_order": "ferromagnetic", "kind_of_order_is_decided_in_this_method": false}, "notes_on_the_results": {"notes": ["The remaining notes are on the crystal's structure and ground state.", "The magnetic order is undecided, since the lowest states are too close to rank with confidence."]}, "run_times": {"this_property": ["Our DFT code, r²SCAN single point with Bader charges (6 atoms, 512 k-points, spin-polarised): 88 s on 4 vCPUs (Intel Xeon)."]}}